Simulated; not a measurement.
{"formula": "Pd4AuAl", "space_group": "C2/m", "property": "orbital make-up of the electronic states", "method": {"name": "r²SCAN, with Löwdin's projections of the states", "program": "our DFT code", "known_error": "In our tests on 61 crystals, our DFT code and VASP agreed within 0.05 eV on a centre and 1 point on a share nine times in ten, but another choice of orbitals often changes a share by 10 to 60% of itself, and typically moves a centre by 0.1 eV, or by 0.3 for an early metal's d and 0.7 for a metal's p."}, "notes": ["Our DFT code projects the states on free atoms' orbitals, made orthogonal by Löwdin's method, and our own script averages over energy, so counts and shares are approximate.", "A shell's centre is the mean energy of the middle 80% of its filled states, over all its element's atoms, and its marks are the means around their 10% and 90% points. Its count includes its share of the bonds, so a formally empty shell has one too.", "Energies are from the Fermi level, and states are counted down to −12 eV, or −17 for Al 3p. A shell may have gaps between its marks, so its centre is a mean and needn't be a level. Weight in a distant band can pull a mark far out, and the centre too.", "Densities of states are of both spins, and are converged to about 5%, except beside narrow peaks and in dips. Those at the Fermi level are averaged over about 0.1 eV, so beside a steep edge they take in its tail.", "The rest of the states lies in shells that aren't named, such as most elements' outer s, or in no orbital, as between the atoms. Most metals' empty p shells aren't projected on, so their neighbours' counts and shares take in part of that weight.", "These states are calculated without spin–orbit coupling, which would split Au 5d."], "values": {"filled_shells": {"Pd 4d": {"electrons_per_atom": 9.4, "centre_eV": -2.63, "lower_mark_eV": -4.9, "upper_mark_eV": -0.8}, "Au 5d": {"electrons_per_atom": 9.7, "centre_eV": -4.44, "lower_mark_eV": -5.8, "upper_mark_eV": -1.8}, "Al 3p": {"electrons_per_atom": 2.0, "centre_eV": -4.02, "lower_mark_eV": -6.4, "upper_mark_eV": -1.0}}, "states_at_the_fermi_level_per_eV_per_atom": 0.38, "mean_states_per_eV_per_atom_in_ranges_from_the_fermi_level": {"−1.5 to 0 eV": 1.24, "−0.3 to 0 eV": 0.49, "0 to 0.3 eV": 0.35, "0 to 1.5 eV": 0.31}, "shares_at_the_fermi_level_percent": {"Pd 4d": 58, "Al 3p": 12, "Au 5d": 6, "the rest": 24}, "states_at_the_fermi_level_per_eV_per_atom_of_its_element": {"Pd 4d": 0.33, "Au 5d": 0.13, "Al 3p": 0.27}}, "structure": {"cell": {"a": 9.337, "b": 8.5, "c": 4.701, "beta": 103.85}, "sites": [["Pd", "8j", 0.1136, 0.1587, 0.3525], ["Pd", "8j", 0.1315, 0.3345, 0.8696], ["Au", "4i", 0.371, 0, 0.6313], ["Al", "4i", 0.1315, 0, 0.8644]], "relaxed_in": "r²SCAN", "starting_structure": "a calculated one from the Alexandria database"}, "ground_state": {"method": "r²SCAN", "program": "our DFT code", "energy_above_hull_meV_per_atom": 32, "magnetic_order": "none"}, "notes_on_the_results": {"notes": ["Within 1.5 eV of the Fermi level the density of states, per eV and atom and averaged over about 0.1 eV, is highest (1.67) at −0.95 eV. Within 1.5 eV of the Fermi level it is lowest (0.26) at +0.85 eV."]}, "run_times": {"this_property": ["Our DFT code, r²SCAN single point with density of states (12 atoms, 288 k-points, 1,815-point k-mesh for the density of states): 40 s on 16 vCPUs (AMD EPYC)."]}}